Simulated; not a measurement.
{"formula": "La4FeSn", "space_group": "Immm", "property": "magnetic ordering temperature, exchange couplings and magnons", "method": {"name": "r²SCAN linear response, with a classical Monte Carlo", "program": "The DFT code and UppASD 6.0.2"}, "notes": ["These values belong to the calculated collinear order, which may well not be the real one, and another order would have others.", "The spins are turned slightly, with all the electrons free to relax, and the energy is mapped on E = −Σ J e·e over pairs of unit vectors, so a positive J favours parallel spins.", "The model leaves out anisotropy, which can hold a collinear order against a small gain.", "The Curie–Weiss temperature is much rougher than an ordering temperature, and can have the wrong sign where couplings compete.", "A coupling's neighbours are the number of such pairs that an atom of its first site has, on average.", "An element's sites are numbered as they come in the structure.", "The values leave out spin–orbit coupling.", "The remaining notes are on the crystal's structure and ground state.", "r²SCAN can give a metal moments that are too large, or that the real one lacks, and can choose the wrong order."], "caution": "Some of these results are doubtful; see the notes after them.", "values": {"curie_temperature_K": null, "mean_field_temperature_K": null, "curie_weiss_temperature_K": 514, "model_keeps_the_order": false, "magnon_bandwidth_meV": null, "mean_spins_with_what_they_induce_μB": {"Fe": 1.56}, "chief_couplings": [{"pair": "Fe–Fe", "distance_Å": 2.34, "neighbours": 1, "J_meV": 121.3}, {"pair": "Fe–Fe", "distance_Å": 3.85, "neighbours": 1, "J_meV": -14.2}, {"pair": "Fe–Fe", "distance_Å": 6.19, "neighbours": 2, "J_meV": 8.9}, {"pair": "Fe–Fe", "distance_Å": 7.35, "neighbours": 2, "J_meV": 6.3}, {"pair": "Fe–Fe", "distance_Å": 8.3, "neighbours": 2, "J_meV": -3.8}, {"pair": "Fe–Fe", "distance_Å": 12.8, "neighbours": 8, "J_meV": -0.39}]}, "structure": {"cell": {"a": 6.189, "b": 7.351, "c": 16.01}, "sites": [["La", "4g", 0, 0.2776, 0], ["La", "4i", 0, 0, 0.1921], ["La", "8l", 0, 0.2366, 0.3799], ["Fe", "4e", 0.3112, 0, 0], ["Sn", "4j", 0.5, 0, 0.3054]], "relaxed_in": "r²SCAN", "starting_structure": "a calculated one from the Alexandria database"}, "ground_state": {"method": "r²SCAN", "program": "dft", "energy_above_hull_meV_per_atom": null, "magnetic_order": "ferromagnetic", "kind_of_order_is_decided_in_this_method": false}, "notes_on_the_results": {"notes": ["In this calculation it is a metal. The moments on La1 (0.26 μB) and La3 (0.12 μB) count as induced, and not as spins. Induced moments are by Hirshfeld's partitioning.", "All of one atom's couplings add up to: Fe +133 meV. The model fades them out between 12 and 24 Å, and each sum is of the faded ones, though the chief couplings are given whole.", "Cooled in UppASD, the model ends in a spiral with a period of about 13 Å, 7.1 meV per spin below this order. That gain is 9.6% of the cooled state's energy. In that state the Fe–Fe pairs at 3.85 Å that are parallel in this order have a mean cosine of −0.99, and the Fe–Fe pairs at 6.19 Å that are parallel in this order have a mean cosine of −0.98.", "In a classical Monte Carlo (UppASD) the cooled state orders at 121 K, against 568 K in mean field. Since that state isn't the collinear order that was calculated, neither of its temperatures is given as a value. Couplings from small turns may not hold so far from the calculated order, so they suggest only that turning some spins would lower it.", "The response is on a k-mesh of 243 points, with a smearing of 0.1 eV.", "A metal's distant couplings converge slowly. In our test on 142 metals of up to 16 atoms, by the force theorem, a k-mesh 1.5 times as fine, with the couplings faded out by 36 Å, changed the mean-field temperature by a median 1%. It changed those stiffnesses and magnon speeds that we would give as values by a median 3%, and one in ten by over 14%, and it reversed the order's stability against small turns in 9 of the metals.", "The remaining notes are on the crystal's structure and ground state.", "The energy above the hull isn't given, since it didn't pass our checks.", "The crystal's relaxation moved far from the starting structure.", "The crystal's relaxation began in space group C2/m with 12 atoms in the primitive cell, and ended within 0.03 Å of the higher symmetry of space group Immm.", "The magnetic order is undecided, since the lowest states are too close to rank with confidence."]}, "run_times": {"this_property": ["r²SCAN single point (12 atoms, 48 k-points, spin-polarised, light settings): 34 s on 4 vCPUs (AMD EPYC).", "r²SCAN single point with exchange couplings (12 atoms, 243 k-points, spin-polarised): 7.0 min on 16 vCPUs (Intel Xeon).", "UppASD, classical Heisenberg Monte Carlo temperature scan with the model's ground state (2 spins and 324 couplings per cell, supercells of some thousands of spins): 5.0 min on 2 vCPUs (AMD EPYC).", "Together these used 2.1 vCPU-hours."]}}